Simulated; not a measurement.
{"formula": "Ti4AuC2P", "space_group": "P-6m2", "property": "optical response and colour of a metal", "method": {"name": "r²SCAN", "program": "dft", "known_error": "In our tests on 21 metals, its reflectance near 633 nm missed the measured one by 4 percentage points in the median, but by 19 to 28 in copper, TiN and AuAl₂, and in an earlier test by 38 in VN."}, "notes": ["The spectrum is that of independent particles, without local fields or spin–orbit coupling. The free electrons' damping isn't calculated, but taken as 0.1 eV. The transitions between bands are smeared by 0.1 eV, and their lifetimes, which would smooth peaks and dips, are left out.", "A reflectance is a flat surface's at normal incidence, and the colour is that of its mirror reflection in daylight. They and ε are means over polarisations. The film is free-standing and has that mean ε, and the sunlight is AM1.5G. The sphere is far smaller than the wavelength, and a value for a range is a mean over photon energy. The dip is the lowest clear local minimum from 390 to 750 nm, and its place is only rough.", "The lowest plasmon is taken as the first energy at which ε₁ rises through zero with an ε₂ under 2, or under 5 if that zero is sharp. The strongest peak of energy loss can lie far higher. Over 8 eV ε₁ often grazes zero, so the plasmon can be many eV wide, and another zero could have counted. Its energy hasn't been tested against measurement."], "values": {"unscreened_plasma_energy_of_free_electrons_eV": 3.38, "least_unscreened_plasma_energy_over_polarisations_eV": 1.81, "polarisation_of_plasmon_and_onset": "across c", "lowest_plasmon_eV": 15.36, "interband_onset_eV": null, "reflectance_percent": {"450 nm": 49, "550 nm": 43, "633 nm": 45, "650 nm": 47}, "permittivity_at_633_nm": {"ε1": 2.0, "ε2": 13}, "dip_in_reflectance": {"wavelength_nm": 560, "reflectance_percent": 42}, "interband_ε2": {"0.5 eV": 61, "0.75 eV": 40, "1 eV": 37, "1.25 eV": 28, "1.5 eV": 19, "2 eV": 12, "3 eV": 15, "5 eV": 12}, "colour_CIELAB": {"L*": 72, "a*": 3, "b*": -6, "C*": 7}, "sunlight_absorbed_by_an_opaque_piece_percent": 46, "daylight_through_a_10_nm_film_percent": 31, "width_of_hyperbolic_range_eV": 0.0, "absorption_of_a_small_sphere_in_water_um2_per_um3": {"400 to 700 nm": 14, "700 to 1350 nm": 6.1}, "mean_interband_ε2_from_800_to_2500_nm": 35}, "structure": {"cell": {"a": 3.131, "c": 12.476}, "sites": [["Ti", "2g", 0, 0, 0.3621], ["Ti", "2h", "1/3", "2/3", 0.1757], ["Au", "1a", 0, 0, 0], ["C", "2i", "2/3", "1/3", 0.2666], ["P", "1d", "1/3", "2/3", 0.5]], "relaxed_in": "r²SCAN", "starting_structure": "a calculated one from the Open Quantum Materials Database"}, "ground_state": {"method": "r²SCAN", "program": "dft", "energy_above_hull_meV_per_atom": 77, "magnetic_order": "none"}, "notes_on_the_results": {"notes": ["The free electrons' plasma energy is 3.38 eV (3.9 across c and 1.8 along c). The plasmon is given for light polarised across c, where the crystal conducts best. That polarisation's ε₁ first rises through zero at 1.97 eV, but with an ε₂ of 13 that is too damped to count as a plasmon. The lowest zero that is sharp, or has little loss, is the plasmon at 15.36 eV.", "Up to 8 eV, the mean ε₂ of the transitions between bands has a local peak of 18 at 2.8 eV. For light polarised across c, the ε₂ of the transitions between bands is already over 1 at 0.3 eV, the lowest energy that is looked at, so no onset is given. A clear window, in which it stays under 1 just above the plasmon, is looked for only where the plasmon lies under 5 eV.", "At 633 nm, by axis, ε is −0.34 + 13i across c and 6.6 + 13i along c. Depending on the polarisation, it reflects 47% across c and 40% along c, a contrast of 7 points.", "The absorption of a small sphere of it in water has no strong, clear peak between 0.5 and 5 eV, but rises to 39 μm² per μm³ by 5 eV. The sphere's plasmon needs ε₁ near −3.5 and a small ε₂.", "From 0.84 eV to 1.97 eV, ε₁ is negative for one polarisation and positive for another, and that is the widest of several such stretches. But to count as hyperbolic it has to be larger in size than ε₂ in both, and no such range is 0.05 eV wide. Within that stretch it comes nearest at 1.12 eV, where ε is −14 + 41i across c and 9.5 + 28i along c."]}, "run_times": {"this_property": ["r²SCAN single point with independent-particle optics (8 atoms, 784 k-points, 96 bands, k·p interpolation between the k-points): 73 s on 4 vCPUs (AMD EPYC)."]}}